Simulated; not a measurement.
{"formula": "InSnVF6", "space_group": "P1", "property": "magnetocrystalline anisotropy and orbital moments", "method": {"name": "r²SCAN with spin–orbit coupling, in the projected form, by second variation", "program": "dft", "known_error": "Our tests hardly cover such a crystal, and so don't give its error. r²SCAN has no unique form for spins that can tilt. On 60 random magnets with small cells, in the DFT code but with older PAW data and coarser k-meshes, the spin–orbit part in its multicollinear form, which we trust less, differed from the projected form's by a median of 21%, and had the other sign for 6. In the projected form, second variation came within 10% of self-consistent runs for 56 of the 58 of those that had both."}, "notes": ["These values belong to the calculated collinear order, which may well not be the real one, and another order would have others.", "The anisotropy is for 0 K, and includes the dipolar energy. We haven't tested the orbital moments against measurements.", "The remaining notes are on the crystal's structure and ground state.", "In our tests on five chlorides and bromides, the gap in r²SCAN with a U was up to 1.5 eV too narrow. We have tested no fluoride, whose gap may be several eV too narrow.", "r²SCAN+U+rVV10 can choose the wrong magnetic order, or give one to a crystal that really has none."], "caution": "Some of these results are doubtful; see the notes after them.", "values": {"anisotropy_constant_MJ_per_m3": 0.011, "anisotropy_energy_meV_per_magnetic_atom": 0.0096, "easy_axis": "[0.19 −0.03 1]", "hard_axis": "[0.74 1 0.34]", "direction_is_clear_of_the_known_error": false, "spin_magnetisation_T": 0.17, "orbital_moments_μB": {"spins along [0.19 −0.03 1]": {"V": -0.04}, "spins along [1 −0.64 −0.44]": {"V": -0.038}}}, "structure": {"cell": {"a": 4.821, "b": 5.713, "c": 5.623, "alpha": 114.36, "beta": 88.95, "gamma": 91.22}, "sites": [["In", "1a", 0, 0, 0], ["Sn", "1a", 0.4684, 0.331, 0.6518], ["V", "1a", 0.5683, 0.6702, 0.3449], ["F", "1a", 0.2888, 0.8154, 0.2246], ["F", "1a", 0.3854, 0.7736, 0.6814], ["F", "1a", 0.3785, 0.3293, 0.2545], ["F", "1a", 0.7585, 0.0163, 0.4694], ["F", "1a", 0.7595, 0.5447, 0.016], ["F", "1a", 0.808, 0.5083, 0.514]], "relaxed_in": "r²SCAN+U+rVV10 (U = 1 eV on V)", "starting_structure": "a calculated one from the Alexandria database"}, "ground_state": {"method": "r²SCAN+U+rVV10", "program": "dft", "energy_above_hull_meV_per_atom": 80, "magnetic_order": "ferromagnetic", "kind_of_order_is_decided_in_this_method": false}, "notes_on_the_results": {"notes": ["These values may be far off, even in sign, since it is an insulator whose V has 2 of one spin's d orbitals, and none of the other's, over 80% full.", "Spin–orbit coupling is added to the collinear state by second variation. In r²SCAN the spin moments within atomic spheres are V 1.49 μB. This calculation leaves out the U, so its moments and gap differ from the ground state's. Without spin–orbit coupling, and on a rough k-mesh, the gap is about 1.1 eV.", "The easiest direction comes out as [0.19 −0.03 1]. Spins along [1 −0.64 −0.44] cost 0.0096 meV per magnetic atom more, and along [0.74 1 0.34], the hardest, 0.1690. The barrier between the first two is K = 0.0109 MJ/m³. K is less than semilocal functionals usually miss by in an insulator, so which direction is easier isn't settled.", "In meV per magnetic atom, the energy along [1 −0.64 −0.44] less that along [0.19 −0.03 1] is made of +0.0102 from spin–orbit coupling in second variation and −0.0006 from the dipolar fields between the atoms (without a sample's shape). Half the change in each element's spin–orbit energy is In +0.0006, Sn +0.0008, V +0.0082, F +0.0008. That splits what two elements cause together equally between them, and would add up to the first part if second order were exact.", "Orbital moments are means over a site's atoms, projected on orthogonalised (Löwdin) atomic orbitals, in second variation, and positive where parallel to the atom's spin.", "The anisotropy field 2|K|/M would be 0.166 T and the hardness 0.71, but no field, magnetic hardness or energy product is given as a value, since K's sign isn't settled.", "The dipolar part is summed over the spin density of the run without spin–orbit coupling. It leaves out each atom's field on itself, taking an atom to be all the points that lie nearest to it. With touching spheres as the atoms, it would be −0.0008 meV per magnetic atom, in place of −0.0006.", "In its projected form, r²SCAN sees the spin density only along the direction that is being tested, so a tilt of the spins away from that direction has no exchange field.", "The finest k-mesh has 512 points, with a smearing of 0.05 eV. The directions are compared by their free energies at that smearing. The PAW data and the cutoff, of 627 eV, are the defaults of the DFT code.", "The remaining notes are on the crystal's structure and ground state.", "The crystal's relaxation moved far from the starting structure.", "The magnetic order is undecided, since the lowest states are too close to rank with confidence.", "The gap depends on the order: in r²SCAN+U+rVV10 and on the same k-points, another state, with opposed spins and no net moment, has a gap that is 0.08 eV wider."]}, "run_times": {"this_property": ["r²SCAN single point (9 atoms, 64 k-points, spin-polarised): 44 s on 4 vCPUs (Intel Xeon).", "NumPy and SciPy, dipolar sum over the spin density: 6 s on 4 vCPUs (Intel Xeon).", "r²SCAN single point with force-theorem magnetic anisotropy, continued from the converged state, 2 runs (9 atoms, 64 k-points, spin-polarised): 61 s and 3.7 min (512-point k-mesh for the non-self-consistent bands) on 4 vCPUs (Intel Xeon).", "Together these used 22 vCPU-minutes."]}}